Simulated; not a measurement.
{"formula": "Cs2SrP2O6", "space_group": "R-3m", "property": "elastic stiffness", "method": {"name": "r²SCAN, from the stresses under strains of about 1% with the atoms relaxed, at 0 K", "program": "dft", "known_error": "In our tests of r²SCAN on semiconductors and insulators without moments, the bulk modulus was typically 6% from the measured one (167 crystals), and the shear modulus 4%, mostly too high (57)."}, "notes": ["The constants are the independent ones, in Voigt's notation, with x along a and y in the plane of a and b.", "The first three moduli are a polycrystal's, as Hill's means of Reuss's and Voigt's bounds, and they give the sound speeds and the Debye temperature. The hydrostatic bulk modulus is a single crystal's, in the limit of zero pressure. The minimum conductivity is Cahill's estimate of what vibrations alone would carry in the same solid fully disordered, at high temperature, and isn't the crystal's.", "An elastically stable crystal can still have unstable vibrations.", "The remaining notes are on the crystal's structure and ground state.", "The gap in r²SCAN is typically 20 to 30% too narrow, by our tests."], "values": {"bulk_modulus_GPa": 62.3, "shear_modulus_GPa": 32.1, "young_modulus_GPa": 82.2, "poisson_ratio": 0.28, "elastically_stable": true, "elastic_constants_GPa": {"C11": 120, "C12": 45.3, "C13": 37.7, "C33": 88.0, "C44": 30.1, "C14": -8.7}, "density_g_per_cm3": 4.37, "hydrostatic_bulk_modulus_GPa": 61.4, "bulk_modulus_bounds_GPa": [61.4, 63.2], "shear_modulus_bounds_GPa": [30.9, 33.3], "universal_anisotropy_index": 0.4, "bulk_over_shear_modulus": 1.94, "young_moduli_along_x_y_z_GPa": [91.1, 91.1, 70.8], "linear_compressibilities_along_x_y_z_per_TPa": [4.31, 4.31, 7.67], "longitudinal_sound_speed_km_per_s": 4.9, "transverse_sound_speed_km_per_s": 2.71, "mean_sound_speed_km_per_s": 3.02, "debye_temperature_K": 345, "minimum_lattice_thermal_conductivity_W_per_m_K": 0.85}, "structure": {"cell": {"a": 6.184, "c": 17.592}, "sites": [["Cs", "6c", 0, 0, 0.2292], ["Sr", "3a", 0, 0, 0], ["P", "6c", 0, 0, 0.4373], ["O", "18h", 0.1375, 0.8625, 0.5877]], "relaxed_in": "r²SCAN", "starting_structure": "a calculated one from the Alexandria database"}, "ground_state": {"method": "r²SCAN", "program": "dft", "energy_above_hull_meV_per_atom": 0, "magnetic_order": "none"}, "run_times": {"this_property": ["r²SCAN relaxation in a fixed cell for the elastic constants, 5 runs (11 atoms, 100 k-points): from 7 s (1 step) to 35 s (6 steps) on 4 vCPUs (Intel Xeon), summing to 2.1 min."]}}